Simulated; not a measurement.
{"formula": "TaVPt6", "space_group": "P4/mmm", "property": "magnetocrystalline anisotropy and orbital moments", "method": {"name": "r²SCAN with spin–orbit coupling, in the projected form, by second variation, summed by tetrahedra", "program": "dft", "known_error": "On 20 ferromagnetic metals in our tests, given their measured structures and orders, it had the measured easy direction for 16 and the anisotropy constant within a factor of two for 10, but another order can reverse its sign. r²SCAN has no unique form for spins that can tilt. On 60 random magnets with small cells, in the DFT code but with smearing, older PAW data and coarser k-meshes, the spin–orbit part in its multicollinear form, which we trust less, differed from the projected form's by a median of 21%, and had the other sign for 6. In the projected form, second variation came within 10% of self-consistent runs for 56 of the 58 of those that had both."}, "notes": ["With so heavy an element, second variation can be a third off a self-consistent result.", "The anisotropy is for 0 K, and includes the dipolar energy. We haven't tested the orbital moments against measurements.", "An element's sites are numbered as they come in the structure.", "The remaining notes are on the crystal's structure and ground state.", "r²SCAN can give a metal moments that are too large, or that the real one lacks, and can choose the wrong order."], "structure": {"cell": {"a": 3.948, "c": 7.866}, "sites": [["Ta", "1a", 0, 0, 0], ["V", "1b", 0, 0, 0.5], ["Pt", "1c", 0.5, 0.5, 0], ["Pt", "1d", 0.5, 0.5, 0.5], ["Pt", "4i", 0, 0.5, 0.2477]], "relaxed_in": "r²SCAN", "starting_structure": "a calculated one from the Alexandria database"}, "values": {"anisotropy_constant_MJ_per_m3": -1.3, "anisotropy_energy_meV_per_magnetic_atom": -1.0, "easy_plane_at_right_angles_to": "c", "direction_is_clear_of_the_k_point_error": true, "spin_magnetisation_T": 0.2, "orbital_moments_μB": {"spins along c": {"Ta": -0.045, "V": 0.044, "Pt1": 0.003, "Pt2": 0.027, "Pt3": 0.008}, "spins along a": {"Ta": -0.031, "V": 0.032, "Pt1": 0.001, "Pt2": 0.022, "Pt3": 0.01}}}, "ground_state": {"method": "r²SCAN", "program": "dft", "energy_above_hull_meV_per_atom": 27, "magnetic_order": "ferromagnetic"}, "notes_on_the_results": {"notes": ["Spin–orbit coupling is added to the collinear state by second variation. In r²SCAN the spin moments within atomic spheres are Ta 0.07, V 1.97 μB.", "The spins lie in the plane at right angles to c. Along c they cost 1.00 meV per magnetic atom more, so K = −1.30 MJ/m³, to within about 0.12 from the k-points and how they are summed.", "In meV per magnetic atom, the energy along a less that along c is made of −0.80 from spin–orbit coupling in second variation with smearing, −0.19 from removing the smearing and −0.01 from the dipolar fields between the atoms (without a sample's shape). Half the change in each element's spin–orbit energy is Ta −0.28, V −0.05, Pt −0.26. That splits what two elements cause together equally between them, and would add up to the first part if second order were exact.", "Orbital moments are means over a site's atoms, projected on orthogonalised (Löwdin) atomic orbitals, in second variation, and positive where parallel to the atom's spin.", "The anisotropy field 2|K|/M would be 16.5 T, but no field, magnetic hardness or energy product is given as a value where μ₀M is under 0.2 T.", "The dipolar part is summed over the spin density of the run without spin–orbit coupling. It leaves out each atom's field on itself, taking an atom to be all the points that lie nearest to it.", "In its projected form, r²SCAN sees the spin density only along the direction that is being tested, so a tilt of the spins away from that direction has no exchange field.", "The finest k-mesh has 11,664 points. The directions' energies are summed on it by tetrahedra, which have no smearing but converge more slowly with the k-mesh. The density, the spin and orbital moments and the elements' shares have a Gaussian smearing of 0.1 eV. The PAW data and the cutoff, of 627 eV, are the defaults of the DFT code."]}, "run_times": {"this_property": ["r²SCAN single point (8 atoms, 432 k-points, spin-polarised): 76 s on 4 vCPUs (Intel Xeon).", "NumPy and SciPy, dipolar sum over the spin density: 8 s on 4 vCPUs (Intel Xeon).", "r²SCAN single point with force-theorem magnetic anisotropy, continued from the converged state, 2 runs (8 atoms, 432 k-points, spin-polarised): 9.0 min (3,456-point k-mesh for the non-self-consistent bands) and 21 min (11,664-point k-mesh for the non-self-consistent bands) on 4 vCPUs (Intel Xeon).", "Together these used 2.1 vCPU-hours."]}}